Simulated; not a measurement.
{"formula": "Mg5ZrRh6", "space_group": "Cmmm", "property": "optical response and colour of a metal", "method": {"name": "r²SCAN", "program": "dft", "known_error": "In our tests on 21 metals, its reflectance near 633 nm missed the measured one by 4 percentage points in the median, but by 19 to 28 in copper, TiN and AuAl₂, and in an earlier test by 38 in VN."}, "notes": ["The spectrum is that of independent particles, without local fields or spin–orbit coupling. The free electrons' damping isn't calculated, but taken as 0.1 eV. The transitions between bands are smeared by 0.1 eV, and their lifetimes, which would smooth peaks and dips, are left out.", "A reflectance is a flat surface's at normal incidence, and the colour is that of its mirror reflection in daylight. They and ε are means over polarisations. The film is free-standing and has that mean ε, and the sunlight is AM1.5G. The sphere is far smaller than the wavelength, and a value for a range is a mean over photon energy.", "The lowest plasmon is taken as the first energy at which ε₁ rises through zero with an ε₂ under 2, or under 5 if that zero is sharp. The strongest peak of energy loss can lie far higher. Over 8 eV ε₁ often grazes zero, so the plasmon can be many eV wide, and another zero could have counted. Its energy hasn't been tested against measurement."], "values": {"unscreened_plasma_energy_of_free_electrons_eV": 5.3, "least_unscreened_plasma_energy_over_polarisations_eV": 5.12, "polarisation_of_plasmon_and_onset": "none, as they are those of the mean ε", "lowest_plasmon_eV": 14.84, "interband_onset_eV": null, "reflectance_percent": {"450 nm": 51, "550 nm": 54, "633 nm": 55, "650 nm": 55}, "permittivity_at_633_nm": {"ε1": -2.9, "ε2": 17}, "interband_ε2": {"0.5 eV": 64, "0.75 eV": 41, "1 eV": 23, "1.25 eV": 15, "1.5 eV": 16, "2 eV": 17, "3 eV": 10, "5 eV": 7.7}, "plasmonic_quality_−ε1/ε2_at_633_nm": 0.17, "colour_CIELAB": {"L*": 79, "a*": -1, "b*": 3, "C*": 3}, "sunlight_absorbed_by_an_opaque_piece_percent": 38, "daylight_through_a_10_nm_film_percent": 27, "width_of_hyperbolic_range_eV": 0.0, "absorption_of_a_small_sphere_in_water_um2_per_um3": {"400 to 700 nm": 19, "700 to 1350 nm": 6.6}, "mean_interband_ε2_from_800_to_2500_nm": 29}, "structure": {"cell": {"a": 4.419, "b": 13.191, "c": 6.258}, "sites": [["Mg", "2a", 0, 0, 0], ["Mg", "4i", 0, 0.3333, 0], ["Mg", "4j", 0, 0.3297, 0.5], ["Zr", "2d", 0, 0, 0.5], ["Rh", "4l", 0, 0.5, 0.249], ["Rh", "8n", 0, 0.1658, 0.2492]], "relaxed_in": "r²SCAN", "starting_structure": "a calculated one from the Alexandria database"}, "ground_state": {"method": "r²SCAN", "program": "dft", "energy_above_hull_meV_per_atom": 0, "magnetic_order": "none"}, "notes_on_the_results": {"notes": ["The free electrons' plasma energy is 5.30 eV (5.6 along a, 5.1 along b and 5.2 along c). The mean ε₁ first rises through zero at 8.05 eV, but with an ε₂ of 2.6 that is too damped to count as a plasmon. With such a loss a zero counts only if its width is under a fifth of its energy, and this one's width is 4.57 eV. The lowest zero that is sharp, or has little loss, is the plasmon at 14.84 eV.", "The mean ε₂ of the transitions between bands is already over 1 at 0.3 eV, the lowest energy that is looked at, so no onset is given. A clear window, in which it stays under 1 just above the plasmon, is looked for only where the plasmon lies under 5 eV.", "At 633 nm, depending on the polarisation, it reflects 56% along a, 56% along b and 52% along c, a contrast of 4 points.", "The absorption of a small sphere of it in water has no strong, clear peak between 0.5 and 5 eV, but rises to 68 μm² per μm³ by 5 eV. The sphere's plasmon needs ε₁ near −3.5 and a small ε₂.", "From 7.93 eV to 8 eV, the highest that is looked at, ε₁ is negative for one polarisation and positive for another. But to count as hyperbolic it has to be larger in size than ε₂ in both, and no such range is 0.05 eV wide. Within that stretch it comes nearest at 7.99 eV, where ε is 0.04 + 2.8i along a, −0.28 + 2.7i along b and 0.05 + 2.4i along c."]}, "run_times": {"this_property": ["r²SCAN single point with independent-particle optics (12 atoms, 320 k-points, 80-point k-mesh for the optics, 175 bands, k·p interpolation between the k-points): 89 s on 4 vCPUs (AMD EPYC)."]}}